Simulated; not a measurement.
{"formula": "Cm2PoO2", "space_group": "I4/mmm", "property": "electric field gradients and quadrupole couplings", "method": {"name": "r²SCAN", "program": "dft", "known_error": "In our tests on 74 crystals, none a known magnet or with a U, 83 quadrupole couplings lay typically 10% from the measured ones, but small ones can be far off, and in four salts with nearly degenerate d orbitals Fe's Mössbauer splittings were mostly 1.6 to 3 times too large."}, "notes": ["The gradients are for atoms at rest. Vzz is the tensor's principal value of largest size. A coupling is the size of eQVzz/h, for the isotope's tabulated quadrupole moment Q (Stone, IAEA, INDC(NDS)-0833, 2021).", "Spin–orbit coupling is left out, which can move the gradients at and beside Cm and Po. In our tests it moved some heavy elements' by next to nothing, and Bi's in Bi₂Se₃ by over half.", "We haven't compared a gradient at Po with measurement, so the known error doesn't cover it.", "The gradients are those of the magnetic state, whose order, uneven filling of the orbitals or slight distortion can give a site a gradient or an asymmetry that the structure's symmetry forbids. Where it makes a site's atoms differ, the largest is given. An NQR line leaves out the hyperfine field of that order, which would split it.", "The remaining notes are on the crystal's structure and ground state.", "Rough estimates, from structures that learned potentials relaxed, put some other structures of this formula higher, and DFT didn't calculate them.", "Nearly all the compounds of Cm and Po from which the hull is built are copies of like elements' compounds, so a missing competing phase is likelier than usual.", "The ground state's two gaps alone don't show whether spin–orbit coupling has inverted the bands.", "Without spin–orbit coupling, the gap in r²SCAN of a compound of Pb, Bi or Po can be far wider than the real one, as it is in PbTe and Bi₂Te₃.", "With spin–orbit coupling a gap in r²SCAN is usually too narrow, unless the bands are inverted, so it needn't be nearer the real one than the gap without.", "r²SCAN can choose the wrong magnetic order, or give one to a crystal that really has none."], "caution": "The crystal's structure or ground state is in some doubt; see the notes after the results.", "structure": {"cell": {"a": 4.045, "c": 12.941}, "sites": [["Cm", "4e", 0, 0, 0.3388], ["Po", "2a", 0, 0, 0], ["O", "4d", 0, 0.5, 0.25]], "relaxed_in": "r²SCAN", "starting_structure": "a guess, made by putting other elements into another crystal's structure, with its cell estimated from like compounds, by learned potentials and a fit to DFT's volumes"}, "values": {"sites": {"Cm": {"Vzz_1e21_V_per_m2": null}, "Po": {"Vzz_1e21_V_per_m2": -1.73, "asymmetry": 0.0}, "O": {"Vzz_1e21_V_per_m2": 0.21, "asymmetry": 0.0, "Vzz_axis": "along c", "isotope": "17O", "quadrupole_coupling_size_MHz": 0.132, "highest_NQR_line_MHz": 0.04}}}, "ground_state": {"method": "r²SCAN", "program": "dft", "energy_above_hull_meV_per_atom": 0, "magnetic_order": "antiferromagnetic"}, "notes_on_the_results": {"notes": ["In 10²¹ V/m², Vzz comes out as +31.8 (asymmetry 0.00) at Cm. That isn't given as a value, since the f shell may be partly filled, and this calculation can't be relied on for which of its orbitals are filled.", "By Löwdin's projections, O's p orbital along the axis of Vzz holds 1.64 electrons, and the two across it 1.63 each on average. These counts move charge from anions to cations, so they compare only between sites with like neighbours, and to about 0.03 electron. In our tests an imbalance of under 0.2 electron followed the gradient poorly.", "The remaining notes are on the crystal's structure and ground state.", "In rougher runs, whose k-points may differ, another magnetic order lies only 2.8 meV per Cm above the one that is given, and has a gap in r²SCAN that is about 0.4 eV wider."]}, "run_times": {"this_property": ["r²SCAN single point with electric field gradients (10 atoms, 243 k-points, spin-polarised): 65 s on 4 vCPUs (Intel Xeon).", "r²SCAN single point (10 atoms, 243 k-points, spin-polarised): 72 s on 4 vCPUs (Intel Xeon).", "Together these used 9.1 vCPU-minutes."]}}